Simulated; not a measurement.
{"formula": "Y2Ir3AlSi4", "space_group": "P-4m2", "property": "electric field gradients and quadrupole couplings", "method": {"name": "r²SCAN", "program": "dft", "known_error": "These runs use's own PAW data, which differ from the ground state's."}, "notes": ["The gradients are for atoms at rest. Vzz is the tensor's principal value of largest size. A coupling is the size of eQVzz/h, for the isotope's tabulated quadrupole moment Q (Stone, IAEA, INDC(NDS)-0833, 2021). A site's number counts its element's sites in the structure's order.", "Spin–orbit coupling is left out, which can move the gradients at and beside Ir. In our tests it moved some heavy elements' by next to nothing, and Bi's in Bi₂Se₃ by over half."], "caution": "Some of these results are doubtful; see the notes after them.", "values": {"sites": {"Y": {"Vzz_1e21_V_per_m2": 4.44, "asymmetry": 0.12}, "Ir1": {"Vzz_1e21_V_per_m2": -12.9, "asymmetry": 0.0, "Vzz_axis": "along c", "isotope": "191Ir", "quadrupole_coupling_size_MHz": 255, "highest_NQR_line_MHz": 127}, "Ir2": {"Vzz_1e21_V_per_m2": 1.75, "asymmetry": 0.04, "Vzz_axis": "at right angles to c", "isotope": "191Ir", "quadrupole_coupling_size_MHz": 34.6, "highest_NQR_line_MHz": 17.3}, "Al": {"Vzz_1e21_V_per_m2": -0.97, "asymmetry": 0.0, "isotope": "27Al", "quadrupole_coupling_size_MHz": 3.45, "highest_NQR_line_MHz": 1.04}, "Si1": {"Vzz_1e21_V_per_m2": -1.39, "asymmetry": 0.0}, "Si2": {"Vzz_1e21_V_per_m2": -1.15, "asymmetry": 0.0}, "Si3": {"Vzz_1e21_V_per_m2": 1.05, "asymmetry": 0.88}}}, "structure": {"cell": {"a": 4.051, "c": 10.249}, "sites": [["Y", "2g", 0, 0.5, 0.2554], ["Ir", "1a", 0, 0, 0], ["Ir", "2g", 0, 0.5, 0.6248], ["Al", "1b", 0.5, 0.5, 0], ["Si", "1c", 0.5, 0.5, 0.5], ["Si", "1d", 0, 0, 0.5], ["Si", "2g", 0, 0.5, 0.8552]], "relaxed_in": "r²SCAN", "starting_structure": "a calculated one from the Alexandria database"}, "ground_state": {"method": "r²SCAN", "program": "dft", "energy_above_hull_meV_per_atom": 62, "magnetic_order": "none"}, "notes_on_the_results": {"notes": ["By Löwdin's projections in the DFT code, Ir1's d orbitals hold 8.16 electrons, and dxy + dx²−y² − (dxz + dyz)/2 − dz² is +0.01, with z along the axis of Vzz; Ir2's d orbitals hold 8.18 electrons, and dxy + dx²−y² − (dxz + dyz)/2 − dz² is −0.01, with z along the axis of Vzz. These counts move charge from anions to cations, so they compare only between sites with like neighbours, and to about 0.03 electron. A positive imbalance makes Vzz more positive, but uneven p orbitals, which aren't counted, often outweigh it.", "The gradient at Ir1 and Ir2 is less sure than the known error says.", "At Y, Al, Si1, Si2 and Si3, a coarser mesh of k-points may change the gradient by up to a quarter, or by 0.04 × 10²¹ V/m² where it is small.", "Where the asymmetry is near 1, Vzz's sign and axis say little."]}, "run_times": {"this_property": ["r²SCAN single point with electric field gradients (10 atoms, 2,312 k-points): 2.4 min on 4 vCPUs (Intel Xeon).", "r²SCAN single point with electric field gradients on a coarser k-mesh as a check (10 atoms, 1,152 k-points): 39 s on 4 vCPUs (Intel Xeon).", "r²SCAN single point (10 atoms, 576 k-points): 29 s on 4 vCPUs (AMD EPYC).", "Together these used 14 vCPU-minutes."]}}